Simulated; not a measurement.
{"formula": "Ba2CoO4", "space_group": "Pnma", "property": "surface energy and band edges", "of": {"face": "(0 0 1)", "termination": "Ba, with 2 O at 0.44 Å beneath it as cut"}, "method": {"name": "r²SCAN+U (U = 2.3 eV on Co) on a slab, with HSE06 for the band edges that are marked so", "program": "dft", "known_error": "Magnets with a gap are untested, and on ten faces of other crystals ionisation energies were on average 0.8 eV too low in r²SCAN and 0.4 eV off in HSE06, and up to 1.7 and 1.1 too low. No slab in those tests had a U."}, "notes": ["The slab was started in the crystal's magnetic order, and no other was tried at the face.", "The band edges are the crystal's own, and leave out the face's states in the gap.", "The moments are sizes, for each element's outermost atoms, however deep those lie. Each is within a sphere whose radius is about 0.4 of its atom's shortest bond, so a change in that bond at the face changes the value by that alone.", "With a U, the d or f electrons at a face may have several states, and no other was sought.", "The slab is bare and stoichiometric. A learned potential (PET-OMat) chose its cut and starting positions, from which r²SCAN+U relaxed it, with its middle held. A reconstruction may have been missed.", "The remaining notes are on the crystal's structure and ground state.", "In our tests on oxides, the gap in r²SCAN with a U missed measured ones by 0.5 eV on average, and was about as often too wide as too narrow.", "r²SCAN+U can choose the wrong magnetic order, or give one to a crystal that really has none."], "structure": {"cell": {"a": 7.633, "b": 5.878, "c": 10.494}, "sites": [["Ba", "4c", 0.0111, 0.25, 0.1905], ["Ba", "4c", 0.3514, 0.25, 0.9223], ["Co", "4c", 0.2761, 0.25, 0.5775], ["O", "4c", 0.0089, 0.25, 0.9162], ["O", "4c", 0.1912, 0.25, 0.4166], ["O", "8d", 0.1838, 0.0015, 0.6483]], "relaxed_in": "r²SCAN+U (U = 2.3 eV on Co)", "starting_structure": "a calculated one from the Materials Project", "slab": {"atoms": 112, "thickness_A": 21.0, "surface_cell": {"a": 7.63, "b": 11.76, "gamma": 90.0}}}, "values": {"surface_energy_J_per_m2": 0.59, "ionisation_energy_eV": 4.06, "electron_affinity_eV": 2.19, "ionisation_energy_hse06_eV": 4.89, "electron_affinity_hse06_eV": 1.7, "gap_at_face_eV": 1.59, "filled_surface_states_above_valence_top_eV": 0.29, "tensile_surface_stress_averaged_over_directions_N_per_m": 0.4, "outer_atoms_move_out_from_slab_middle_A": {"Ba": -0.16}, "moment_within_spheres_of_topmost_atoms_μB": {"O": 0.41, "Co": 2.92}, "their_moment_within_spheres_in_the_crystal_μB": {"O": 0.37, "Co": 2.94}}, "ground_state": {"method": "r²SCAN+U", "program": "dft", "energy_above_hull_meV_per_atom": 0, "magnetic_order": "antiferromagnetic"}, "notes_on_the_results": {"notes": ["The cut breaks 13.4 Ba–O (2.69 to 2.74 Å) bonds per nm², besides 8.9 Ba–O (3.47 Å) contacts, for the two new faces together."]}, "run_times": {"this_property": ["The learned potential PET-OMat, first guess at the structure, which DFT may not use (56 atoms): 34 s on 4 vCPUs (AMD EPYC).", "The learned potential PET-OMat, screening and relaxations of candidate slabs, 6 runs: from 9 s (at most 96 atoms) to 17 min (at most 200 atoms, 10 faces) on 16 vCPUs, summing to 30 min.", "r²SCAN+U relaxation in a fixed cell, 6 runs (spin-polarised, cell with vacuum): from 53 s (56 atoms, 6 k-points, 5 steps) to 11 min (112 atoms, 4 k-points, 8 steps) on 16 vCPUs, summing to 36 min.", "r²SCAN+U single point, 12 runs (spin-polarised): from 19 s (56 atoms, 18 k-points) to 6.9 min (168 atoms, 9 k-points, cell with vacuum) on 16 vCPUs (AMD EPYC), summing to 28 min.", "r²SCAN+U single point with band energies, 4 runs (spin-polarised): from 19 s (56 atoms, 12 k-points, bands at 1 k-point) to 13 min (168 atoms, 9 k-points, bands at 14 k-points, cell with vacuum) on 16 vCPUs (AMD EPYC), summing to 35 min.", "HSE06 single point with band energies (56 atoms, 8 k-points, bands at 1 k-point, spin-polarised): 88 s on 32 vCPUs (AMD EPYC).", "HSE06 single point, 3 runs (4 k-points, spin-polarised, cell with vacuum): from 2.3 min (56 atoms) to 20 min (112 atoms) on 16 vCPUs (AMD EPYC), summing to 38 min.", "Together these used 45 vCPU-hours.", "These runs were for 3 cuts of its faces together."]}}